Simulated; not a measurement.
{"formula": "RbTlCO3", "space_group": "C2/m", "property": "effective masses", "method": {"name": "r²SCAN without spin–orbit coupling or phonons, as the bare bands' conductivity masses, averaged over each edge's carriers at 300 K", "program": "The DFT code and BoltzTraP2 26.3.1", "known_error": "We have no test on bands as narrow as its holes', whose masses depend strongly on the functional, and whose real carriers often hop as small polarons, while in our tests the electrons' masses of 12 semiconductors were 8% off HSE06's."}, "notes": ["A carrier's mass is the harmonic mean over directions.", "The distance to the next band is the least at one k-point, among the states within 0.1 eV of the edge.", "Spin–orbit coupling on its heavy atoms can change the masses markedly.", "Coordinates of k are in the reciprocal axes of the conventional cell.", "The remaining notes are on the crystal's structure and ground state.", "The gap in r²SCAN is typically 20 to 30% too narrow, by our tests."], "values": {"electron_mass_mₑ": 1.1, "electron_masses_by_direction_mₑ": {"along b": 0.49, "at 6° from the normal to the bc plane": 1.8, "at 6° from c": 20}, "electron_density_of_states_mass_mₑ": 2.9, "effective_density_of_conduction_states_at_300_K_per_cm3": 1.3e+20, "conduction_bottom_at": "near k = (0, 0.5, 0)", "distance_to_the_next_conduction_band_eV": 1.07, "hole_mass_mₑ": 3.1, "hole_masses_by_direction_mₑ": {"along a": 2.0, "along b": 2.2, "normal to the ab plane": 40}, "hole_density_of_states_mass_mₑ": 8.3, "effective_density_of_valence_states_at_300_K_per_cm3": 6e+20, "valence_top_at": "near k = (0.05, 0.36, −0.4)", "distance_to_the_next_valence_band_eV": 0.14}, "structure": {"cell": {"a": 13.593, "b": 5.271, "c": 8.545, "beta": 129.35}, "sites": [["Rb", "4i", 0.09, 0, 0.4027], ["Tl", "4i", 0.3392, 0, 0.9438], ["C", "4i", 0.3354, 0, 0.2926], ["O", "4i", 0.2959, 0, 0.3929], ["O", "8j", 0.1446, 0.2885, 0.7626]], "relaxed_in": "r²SCAN", "starting_structure": "a calculated one, made by putting other elements into a structure from the Materials Project or the Crystallography Open Database and relaxing it with the learned potential PET-OMat"}, "ground_state": {"method": "r²SCAN", "program": "dft", "energy_above_hull_meV_per_atom": 4, "magnetic_order": "none"}, "run_times": {"this_property": ["r²SCAN single point with band energies, 5 runs (12 atoms, 45 k-points): from 6 s (bands at 69 k-points) to 19 s (bands at 278 k-points) on 16 vCPUs, summing to 61 s.", "r²SCAN single point with band energies (12 atoms, 45 k-points, bands at 1 k-point): 10 s on 4 vCPUs (Intel Xeon).", "BoltzTraP2, band interpolation and Boltzmann transport (12 atoms, 4 bands, 572 irreducible k-points): 7 s on 4 vCPUs (AMD EPYC).", "Together these used 17 vCPU-minutes."]}}